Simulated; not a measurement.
{"formula": "Ba2ZnSc(BO3)3", "space_group": "P-1", "property": "Seebeck coefficient against doping and temperature", "of": {"carriers": "holes"}, "method": {"name": "Boltzmann equation at a constant relaxation time, on HSE06's bands with spin–orbit coupling, as our own script fitted them to its levels and r²SCAN's", "program": "The DFT code and BoltzTraP2 26.3.1", "known_error": "In our only tests with gaps over 1 eV in r²SCAN, on three oxides and TiCoSb, whose gaps reach 2.2 eV, it fell short of all 14 measured coefficients, typically by a third."}, "notes": ["BoltzTraP2 interpolated the bands from 147 k-points that symmetry leaves distinct, and misses further points near the edges by about 2 meV.", "Each mass is that of one parabolic band with as many holes and the same conductivity or Seebeck coefficient.", "The values without an axis are for grains of all orientations side by side. In so low a symmetry the axes are the conductivity's principal ones, which are found anew at each doping and temperature.", "While one sign of carrier conducts, the coefficient depends on how the relaxation time changes with energy, and not on its length. The second set of values has scattering in proportion to the density of states, which in doped crystals missed measurements by more, nearly always falling short, and sometimes had the wrong sign.", "Doping only moves the Fermi level in the static crystal's bands, which is crude at 10²¹ per cm³. Phonon drag and polarons are left out, and whether the crystal can be so doped or so heated isn't calculated.", "The remaining notes are on the crystal's structure and ground state.", "The gap in r²SCAN is typically 20 to 30% too narrow, by our tests."], "caution": "Some of these results are doubtful; see the notes after them.", "values": {"net_doping_per_cm3": [1e+18, 1e+19, 1e+20, 1e+21], "seebeck_coefficient_microvolt_per_K": {"300 K": [756, 557, 358, 156], "600 K": [798, 600, 401, 201], "900 K": [823, 625, 426, 226]}, "seebeck_coefficient_with_scattering_by_density_of_states_microvolt_per_K": {"300 K": [763, 565, 367, 175], "600 K": [812, 613, 415, 215], "900 K": [831, 633, 434, 234]}, "seebeck_coefficient_by_axis_microvolt_per_K": {"best conducting": {"300 K": [753, 554, 356, 153], "600 K": [795, 596, 398, 198], "900 K": [818, 620, 421, 220]}, "second": {"300 K": [758, 560, 361, 157], "600 K": [799, 601, 402, 202], "900 K": [826, 628, 430, 230]}, "third": {"300 K": [761, 563, 364, 164], "600 K": [810, 612, 413, 214], "900 K": [836, 638, 439, 240]}}, "conductivity_over_relaxation_time_1e18_per_ohm_m_s": {"300 K": [0.0022, 0.022, 0.22, 1.9], "600 K": [0.0015, 0.015, 0.15, 1.4], "900 K": [0.0012, 0.011, 0.11, 1.1]}, "conductivity_over_relaxation_time_by_axis_1e18_per_ohm_m_s": {"best conducting": {"300 K": [0.0037, 0.037, 0.37, 3.2], "600 K": [0.0025, 0.025, 0.24, 2.2], "900 K": [0.0019, 0.019, 0.19, 1.7]}, "second": {"300 K": [0.002, 0.02, 0.2, 1.7], "600 K": [0.0014, 0.014, 0.13, 1.2], "900 K": [0.0011, 0.011, 0.11, 0.99]}, "third": {"300 K": [0.00088, 0.0087, 0.086, 0.77], "600 K": [0.00064, 0.0064, 0.063, 0.59], "900 K": [0.00052, 0.0052, 0.052, 0.5]}}, "fermi_level_below_the_valence_band_top_eV": {"300 K": [-0.19, -0.13, -0.07, 0.0], "600 K": [-0.41, -0.29, -0.17, -0.04], "900 K": [-0.64, -0.46, -0.28, -0.1]}, "conductivity_mass_in_electron_masses": {"300 K": [13, 13, 13, 15], "600 K": [19, 19, 19, 21], "900 K": [24, 24, 25, 26]}, "seebeck_mass_in_electron_masses": {"300 K": [7.6, 7.6, 7.5, 6.5], "600 K": [5.3, 5.3, 5.3, 4.9], "900 K": [4.3, 4.3, 4.3, 4.0]}, "highest_power_factor_over_relaxation_time_1e10_W_per_m_K2_s": {"300 K": 4.9, "600 K": 5.5, "900 K": 5.5}, "doping_at_that_power_factor_per_cm3": {"300 K": 7e+20, "600 K": 1e+21, "900 K": 1e+21}, "seebeck_coefficient_at_that_power_factor_microvolt_per_K": {"300 K": 194, "600 K": 201, "900 K": 226}, "gap_of_these_bands_eV": 6.0}, "structure": {"cell": {"a": 6.434, "b": 8.354, "c": 9.123, "alpha": 112.25, "beta": 103.51, "gamma": 102.35}, "sites": [["Ba", "2i", 0.0511, 0.3689, 0.2645], ["Ba", "2i", 0.2411, 0.9076, 0.2971], ["Zn", "2i", 0.4047, 0.2171, 0.0263], ["Sc", "2i", 0.3172, 0.3277, 0.6549], ["B", "2i", 0.1672, 0.9683, 0.6762], ["B", "2i", 0.2763, 0.521, 0.9852], ["B", "2i", 0.4477, 0.6885, 0.62], ["O", "2i", 0.0137, 0.1767, 0.4548], ["O", "2i", 0.1426, 0.3802, 0.8277], ["O", "2i", 0.1705, 0.0058, 0.8376], ["O", "2i", 0.2776, 0.548, 0.6088], ["O", "2i", 0.3091, 0.6998, 0.0104], ["O", "2i", 0.3273, 0.0759, 0.6454], ["O", "2i", 0.3716, 0.4823, 0.1155], ["O", "2i", 0.3857, 0.1902, 0.2266], ["O", "2i", 0.4559, 0.7055, 0.4767]], "relaxed_in": "r²SCAN", "starting_structure": "a calculated one from the Open Quantum Materials Database"}, "ground_state": {"method": "r²SCAN", "program": "dft", "energy_above_hull_meV_per_atom": 0, "magnetic_order": "none"}, "notes_on_the_results": {"notes": ["The holes are so heavy that they may hop rather than move in bands, which the calculation assumes.", "The bands are r²SCAN's, corrected by a fit to HSE06's own levels at 37 k-points. Near the edges the fit misses a point that is left out of it by about 8 meV, on average.", "The bands have a gap of 6.00 eV, against a gap of 4.80 eV in r²SCAN with spin–orbit coupling.", "Within 0.3 eV of their top, the valence bands have maxima at the zone-boundary point k = (0.5, 0, 0) (one valley), at the zone-boundary point k = (0.5, −0.5, 0.5) (one valley, 0.20 eV lower), at the zone-boundary point k = (0.5, −0.5, 0) (one valley, 0.28 eV lower), at the zone-boundary point k = (0.5, 0, 0) (one valley, 0.28 eV lower) and further off at other points. Here k is in the reciprocal axes of the conventional cell. Valleys with a barrier of under 15 meV between them count as one.", "The highest power factor is sought among the dopings of 10¹⁷ to 10²¹ per cm³ that give the coefficient the carriers' own sign, and leave the Fermi level within 0.5 eV of the gap. At 600 and 900 K it is still rising at one of those limits."]}, "run_times": {"this_property": ["r²SCAN+SOC single point with band energies, 6 runs (32 atoms, 36 k-points): from 49 s (bands at 7 k-points) to 95 s (bands at 53 k-points) on 16 vCPUs (Intel Xeon), summing to 7.0 min.", "Gaussian-process model of a hybrid's correction to the bands, 3 runs: 2 to 5 s each on 4 vCPUs (Intel Xeon), summing to 10 s.", "HSE06+SOC single point with band energies, 5 runs (32 atoms, 12 k-points, bands at 6 k-points, light settings): 80 s to 2.1 min each on 32 vCPUs (Intel Xeon), summing to 9.0 min.", "BoltzTraP2, band interpolation and Boltzmann transport (32 atoms, 25 bands, 147 irreducible k-points): 18 s on 4 vCPUs (Intel Xeon).", "BoltzTraP2, band interpolation and search for valleys (32 atoms, 25 bands, 147 irreducible k-points): 6 s on 4 vCPUs (Intel Xeon).", "Together these used 6.7 vCPU-hours."]}}